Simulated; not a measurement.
{"material": "Ir(001) on TiO₂(001) (brookite structure)", "family": "metal films on oxides and halides", "design": {"metal": "Ir(001)", "substrate": "brookite-TiO2(001)"}, "interface": "Ir(001) on TiO₂(001) (brookite structure)", "metal_structure": "fcc", "model": "A clean film on a clean face, at 0 K. It is strained to a common cell with at least six of its atoms to a layer, and never to a smaller one or a multiple of that, even where the two lattices match, so it usually meets the face at many different sites. The work of adhesion is the work to part them, or twice the metal's surface energy if that is less. The contact angle follows from it by the Young–Dupré equation.", "method": "r²SCAN+rVV10 with PAW at 450 eV, in the DFT code. The learned potential PET-MAD searched for the face's reconstruction and the film's placing, and DFT relaxed the lowest that it found, with the ceramic's lower half held and the film's outer layers rigid. There is no dipole correction. Each material's crystal and surface energy, and an insulator's band edges, were calculated once beforehand, and aren't among this design's timed runs.", "check_against_measurements": {"summary": "The work of adhesion was compared with published wetting, mostly read at second hand (Harding 1970, Ogino 1973, Li 1992, Gladkikh 2015, and others). Nearly all is of liquid drops, whose works were divided by 0.78, the median ratio of the liquids' measured tensions to the calculated surface energies. On 46 pairs, changes were 0.73 J/m² off, against 0.84 for predicting none, but changes of substrate alone were no better than predicting none, and Fe, Co and Ni on silica came out about 1 J/m² too low. So the least change is supported only for a change of metal. A single contact angle, fitted to all pairs, does better, at 0.60. Pairs that reacted in the laboratory were left out, though some are allowed here, such as Ti on MgO. The angle was not scored, and the height and the barrier are unchecked. Three pairs that were found later, on Y₂O₃ and BaTiO₃, were missed by 0.4 to 0.6 J/m², and leave those figures nearly as they are. Only 16 of the listed crystals were compared, so the rest are unchecked, as are films of Sb, Bi and compounds.", "properties": {"work of adhesion": {"bar": "missed, with an error in a change of 0.73 J/m² where at most 0.45 was allowed, and 73% of signs right where 80% were needed", "least_change_taken_as_resolved": "0.8 J/m²"}}, "failed": {"a work of adhesion's change between two substrates": "an error in a change of 0.68 J/m², against a bar of 0.45 and 0.60 for predicting no change"}}, "warnings": ["A barrier below about 1 eV may be no barrier at all, since r²SCAN's Fermi level stops near its own conduction edge, which lies up to 0.8 eV below HSE06's.", "There is no Hubbard U, and no spin unless the metal is a magnet, so electrons that pass to the oxide's cations are poorly described."], "work_of_adhesion_J_per_m2": 1.57, "work_to_part_J_per_m2": 1.57, "work_to_part_before_sides_relax_J_per_m2": 2.29, "work_to_part_by_PET_MAD_J_per_m2": 1.06, "given_back_as_sides_relax_J_per_m2": {"film": 0.16, "ceramic": 0.56}, "contact_angle_degrees": 124, "metal_surface_energy_J_per_m2": 3.55, "ceramic_surface_energy_mean_of_both_faces_J_per_m2": 1.31, "first_layer_above_highest_ceramic_atom_angstrom": 1.81, "first_layer_to_nearest_ceramic_atom": {"Ir–O": {"least_angstrom": 2.04, "mean_angstrom": 2.41, "film_atoms": 13, "film_atoms_near_the_least": 8, "near_means_within_angstrom": 0.35}, "Ir–Ti": {"least_angstrom": 2.58, "mean_angstrom": 2.98, "film_atoms": 13, "film_atoms_near_the_least": 6, "near_means_within_angstrom": 0.35}}, "in_the_top_angstrom_of_a_cell_of_the_bare_face": "4 O and 2 Ti", "area_angstrom2": 93.9, "film_principal_strains": [0.0477, -0.062], "angle_as_laid_between_film_shortest_in_plane_bond_and_face_shortest_repeat_degrees": 30.8, "k_mesh": [3, 3, 1], "electron_barrier_with_HSE06_edges_eV": 0.84, "ceramic_HSE06_gap_on_its_mesh_eV": 3.87, "barrier_range_over_the_middle_atoms_eV": 0.49, "barrier_definition": "The bulk's HSE06 conduction edge, lined up on the electrostatic potential at the slab's middle atoms, less the slab's r²SCAN+rVV10 Fermi level. The range is the span of those atoms' line-ups. That span is between single sites of a thin, relaxed slab, and isn't the mean's error. In 173 test designs the innermost atoms alone moved the mean by at most about 0.25 eV.", "bulk_HSE06_and_r2SCAN_edges_seconds_on_16_CPUs": 169, "crystals": ["TiO₂ is indexed in Pbca, with a = 5.121 Å, b = 9.170 Å, c = 5.443 Å, as DFT relaxed it. It started from the Crystallography Open Database's entry 9009087, which PET-MAD relaxed first."], "structure_relaxed_by_PET_MAD": {"cell_angstrom": [[0.0, 9.17, 0.0], [-10.242, 0.0, 0.0], [0.0, 0.0, 28.864]], "elements": ["O", "O", "O", "O", "O", "O", "O", "O", "Ti", "Ti", "Ti", "Ti", "Ti", "Ti", "Ti", "Ti", "O", "O", "O", "O", "O", "O", "O", "O", "O", "O", "O", "O", "O", "O", "O", "O", "Ti", "Ti", "Ti", "Ti", "Ti", "Ti", "Ti", "Ti", "O", "O", "O", "O", "O", "O", "O", "O", "O", "O", "O", "O", "O", "O", "O", "O", "Ti", "Ti", "Ti", "Ti", "Ti", "Ti", "Ti", "Ti", "O", "O", "O", "O", "O", "O", "O", "O", "O", "O", "O", "O", "O", "O", "O", "O", "Ti", "Ti", "Ti", "Ti", "Ti", "Ti", "Ti", "Ti", "O", "O", "O", "O", "O", "O", "O", "O", "Ir", "Ir", "Ir", "Ir", "Ir", "Ir", "Ir", "Ir", "Ir", "Ir", "Ir", "Ir", "Ir", "Ir", "Ir", "Ir", "Ir", "Ir", "Ir", "Ir", "Ir", "Ir", "Ir", "Ir", "Ir", "Ir", "Ir", "Ir", "Ir", "Ir", "Ir", "Ir", "Ir", "Ir", "Ir", "Ir", "Ir", "Ir", "Ir", "Ir", "Ir", "Ir", "Ir", "Ir", "Ir", "Ir", "Ir", "Ir", "Ir", "Ir", "Ir", "Ir"], "positions_angstrom": [[-4.545, 4.658, 5.5], [-9.666, 4.658, 5.5], [-3.136, 0.072, 5.5], [-8.257, 0.072, 5.5], [-2.196, 6.68, 5.737], [-7.317, 6.68, 5.737], [-0.364, 2.095, 5.736], [-5.485, 2.095, 5.736], [-1.922, 1.218, 6.2], [-7.043, 1.218, 6.2], [-0.638, 5.803, 6.2], [-5.759, 5.803, 6.2], [-3.05, 7.882, 6.796], [-8.171, 7.882, 6.796], [-4.632, 3.297, 6.796], [-9.753, 3.297, 6.796], [-2.888, 2.518, 7.031], [-8.009, 2.518, 7.031], [-4.793, 7.103, 7.031], [-9.914, 7.103, 7.031], [-1.016, 4.498, 7.357], [-6.137, 4.498, 7.357], [-1.544, 9.082, 7.356], [-6.665, 9.082, 7.356], [-3.541, 4.518, 8.391], [-8.662, 4.518, 8.391], [-4.14, 9.103, 8.391], [-9.261, 9.103, 8.391], [-0.268, 2.433, 8.517], [-5.39, 2.433, 8.517], [-2.292, 7.018, 8.518], [-7.413, 7.018, 8.518], [-0.617, 8.009, 8.71], [-5.738, 8.009, 8.71], [-1.943, 3.425, 8.71], [-7.064, 3.425, 8.71], [-4.412, 1.182, 9.699], [-9.533, 1.182, 9.699], [-3.27, 5.767, 9.699], [-8.391, 5.767, 9.699], [-4.939, 6.699, 9.786], [-10.06, 6.699, 9.786], [-2.742, 2.114, 9.786], [-7.864, 2.114, 9.786], [-1.62, 4.675, 9.997], [-6.741, 4.675, 9.997], [-0.941, 0.09, 9.997], [-6.062, 0.09, 9.997], [-4.185, 4.685, 11.117], [-9.306, 4.682, 11.125], [-3.504, 0.084, 11.123], [-8.628, 0.089, 11.161], [-2.343, 6.714, 11.314], [-7.478, 6.726, 11.349], [-0.224, 2.12, 11.315], [-5.334, 2.119, 11.302], [-1.863, 1.163, 11.395], [-6.968, 1.134, 11.406], [-0.685, 5.81, 11.404], [-5.843, 5.783, 11.402], [-3.217, 7.996, 12.418], [-8.353, 8.021, 12.486], [-4.476, 3.418, 12.38], [-9.603, 3.405, 12.394], [-2.8, 2.431, 12.572], [-7.945, 2.424, 12.534], [-4.882, 7.006, 12.613], [-10.01, 7.043, 12.6], [-0.987, 4.488, 12.708], [-6.116, 4.471, 12.695], [-1.59, 9.088, 12.738], [-6.706, 9.089, 12.781], [-3.589, 4.485, 13.804], [-8.755, 4.444, 13.826], [-4.102, 9.059, 13.844], [-9.263, 9.094, 13.971], [-0.24, 2.462, 14.139], [-5.384, 2.443, 14.016], [-2.334, 7.088, 14.057], [-7.442, 7.087, 14.106], [-0.639, 8.041, 14.244], [-5.695, 7.902, 14.234], [-1.904, 3.393, 14.066], [-7.098, 3.314, 14.065], [-4.43, 1.253, 15.019], [-9.568, 1.259, 15.259], [-3.216, 5.799, 14.995], [-8.382, 5.784, 15.02], [-4.88, 6.615, 15.378], [-10.028, 6.717, 15.327], [-2.827, 2.204, 15.294], [-7.871, 2.054, 15.336], [-1.733, 4.697, 15.435], [-6.86, 4.642, 15.335], [-0.976, 0.094, 15.586], [-5.794, 0.008, 15.616], [-7.569, 11.102, 17.484], [-7.31, 4.692, 17.326], [-9.815, 3.376, 17.621], [-9.004, 8.788, 17.684], [-9.684, 6.229, 17.31], [-12.045, 5.032, 17.472], [-13.142, 2.641, 17.293], [-11.257, 10.083, 17.476], [-13.084, 7.918, 17.673], [-14.931, 5.845, 17.366], [-5.301, 3.16, 17.328], [-15.364, 9.608, 17.519], [-6.874, 7.305, 17.67], [-5.65, 2.108, 19.571], [-6.303, 5.592, 19.559], [-7.998, 3.56, 19.554], [-7.167, 9.174, 19.504], [-8.689, 7.004, 19.57], [-10.379, 5.003, 19.531], [-11.789, 2.767, 19.466], [-9.498, 10.582, 19.478], [-11.088, 8.414, 19.459], [-12.683, 6.334, 19.624], [-14.11, 4.177, 19.317], [-13.496, 9.905, 19.408], [-15.03, 7.737, 19.428], [-7.549, 10.923, 21.447], [-8.336, 5.28, 21.447], [-9.912, 3.164, 21.447], [-9.124, 8.807, 21.447], [-10.7, 6.691, 21.447], [-12.276, 4.575, 21.447], [-13.852, 2.458, 21.447], [-11.488, 10.218, 21.447], [-13.064, 8.101, 21.447], [-14.64, 5.985, 21.447], [-5.973, 3.869, 21.447], [-15.427, 9.512, 21.447], [-6.761, 7.396, 21.447], [-5.579, 2.106, 23.364], [-6.367, 5.633, 23.364], [-7.943, 3.517, 23.364], [-7.155, 9.159, 23.364], [-8.73, 7.043, 23.364], [-10.306, 4.927, 23.364], [-11.882, 2.811, 23.364], [-9.518, 10.57, 23.364], [-11.094, 8.454, 23.364], [-12.67, 6.338, 23.364], [-14.246, 4.222, 23.364], [-13.458, 9.865, 23.364], [-15.034, 7.749, 23.364]]}, "structure_relaxed_by_DFT": {"cell_angstrom": [[0.0, 9.17, 0.0], [-10.242, 0.0, 0.0], [0.0, 0.0, 28.864]], "elements": ["O", "O", "O", "O", "O", "O", "O", "O", "Ti", "Ti", "Ti", "Ti", "Ti", "Ti", "Ti", "Ti", "O", "O", "O", "O", "O", "O", "O", "O", "O", "O", "O", "O", "O", "O", "O", "O", "Ti", "Ti", "Ti", "Ti", "Ti", "Ti", "Ti", "Ti", "O", "O", "O", "O", "O", "O", "O", "O", "O", "O", "O", "O", "O", "O", "O", "O", "Ti", "Ti", "Ti", "Ti", "Ti", "Ti", "Ti", "Ti", "O", "O", "O", "O", "O", "O", "O", "O", "O", "O", "O", "O", "O", "O", "O", "O", "Ti", "Ti", "Ti", "Ti", "Ti", "Ti", "Ti", "Ti", "O", "O", "O", "O", "O", "O", "O", "O", "Ir", "Ir", "Ir", "Ir", "Ir", "Ir", "Ir", "Ir", "Ir", "Ir", "Ir", "Ir", "Ir", "Ir", "Ir", "Ir", "Ir", "Ir", "Ir", "Ir", "Ir", "Ir", "Ir", "Ir", "Ir", "Ir", "Ir", "Ir", "Ir", "Ir", "Ir", "Ir", "Ir", "Ir", "Ir", "Ir", "Ir", "Ir", "Ir", "Ir", "Ir", "Ir", "Ir", "Ir", "Ir", "Ir", "Ir", "Ir", "Ir", "Ir", "Ir", "Ir"], "positions_angstrom": [[-4.545, 4.658, 5.5], [-9.666, 4.658, 5.5], [-3.136, 0.072, 5.5], [-8.257, 0.072, 5.5], [-2.196, 6.68, 5.737], [-7.317, 6.68, 5.737], [-0.364, 2.095, 5.736], [-5.485, 2.095, 5.736], [-1.922, 1.218, 6.2], [-7.043, 1.218, 6.2], [-0.638, 5.803, 6.2], [-5.759, 5.803, 6.2], [-3.05, 7.882, 6.796], [-8.171, 7.882, 6.796], [-4.632, 3.297, 6.796], [-9.753, 3.297, 6.796], [-2.888, 2.518, 7.031], [-8.009, 2.518, 7.031], [-4.793, 7.103, 7.031], [-9.914, 7.103, 7.031], [-1.016, 4.498, 7.357], [-6.137, 4.498, 7.357], [-1.544, 9.082, 7.356], [-6.665, 9.082, 7.356], [-3.541, 4.518, 8.391], [-8.662, 4.518, 8.391], [-4.14, 9.103, 8.391], [-9.261, 9.103, 8.391], [-0.268, 2.433, 8.517], [-5.39, 2.433, 8.517], [-2.292, 7.018, 8.518], [-7.413, 7.018, 8.518], [-0.617, 8.009, 8.71], [-5.738, 8.009, 8.71], [-1.943, 3.425, 8.71], [-7.064, 3.425, 8.71], [-4.412, 1.182, 9.699], [-9.533, 1.182, 9.699], [-3.27, 5.767, 9.699], [-8.391, 5.767, 9.699], [-4.939, 6.699, 9.786], [-10.06, 6.699, 9.786], [-2.742, 2.114, 9.786], [-7.864, 2.114, 9.786], [-1.62, 4.675, 9.997], [-6.741, 4.675, 9.997], [-0.941, 0.09, 9.997], [-6.062, 0.09, 9.997], [-4.176, 4.693, 11.096], [-9.298, 4.697, 11.125], [-3.513, 0.097, 11.106], [-8.622, 0.103, 11.143], [-2.352, 6.724, 11.296], [-7.475, 6.73, 11.327], [-0.214, 2.132, 11.303], [-5.328, 2.132, 11.281], [-1.852, 1.187, 11.389], [-6.967, 1.152, 11.43], [-0.689, 5.808, 11.426], [-5.839, 5.8, 11.403], [-3.24, 7.996, 12.406], [-8.358, 8.018, 12.479], [-4.445, 3.414, 12.374], [-9.581, 3.412, 12.421], [-2.782, 2.443, 12.532], [-7.925, 2.448, 12.519], [-4.888, 7.008, 12.583], [-10.016, 7.063, 12.537], [-0.99, 4.495, 12.712], [-6.104, 4.492, 12.685], [-1.594, 9.104, 12.712], [-6.691, 9.091, 12.765], [-3.595, 4.471, 13.794], [-8.74, 4.457, 13.846], [-4.102, 9.047, 13.835], [-9.242, 9.097, 13.908], [-0.211, 2.466, 14.091], [-5.371, 2.447, 13.967], [-2.322, 7.085, 14.007], [-7.45, 7.083, 14.085], [-0.663, 8.12, 14.188], [-5.723, 7.914, 14.244], [-1.877, 3.36, 14.09], [-7.053, 3.406, 14.053], [-4.442, 1.254, 14.99], [-9.457, 1.266, 15.218], [-3.189, 5.798, 14.952], [-8.432, 5.828, 15.058], [-4.822, 6.674, 15.372], [-10.069, 6.754, 15.23], [-2.863, 2.224, 15.258], [-7.79, 2.1, 15.283], [-1.698, 4.692, 15.416], [-6.772, 4.683, 15.351], [-1.007, 0.131, 15.517], [-5.86, -0.005, 15.592], [-7.488, 11.233, 17.401], [-7.463, 4.88, 17.258], [-9.734, 3.472, 17.545], [-8.872, 8.896, 17.556], [-9.808, 6.389, 17.26], [-12.025, 4.819, 17.449], [-13.24, 2.488, 17.326], [-11.023, 10.309, 17.294], [-13.002, 8.382, 17.6], [-14.473, 6.131, 17.374], [-5.32, 3.527, 17.182], [-15.308, 9.851, 17.434], [-6.683, 7.44, 17.563], [-5.64, 2.308, 19.426], [-6.231, 5.746, 19.437], [-7.944, 3.697, 19.478], [-7.084, 9.304, 19.391], [-8.585, 7.121, 19.412], [-10.332, 5.112, 19.443], [-11.708, 2.882, 19.328], [-9.424, 10.693, 19.355], [-10.953, 8.509, 19.294], [-12.686, 6.505, 19.352], [-14.074, 4.278, 19.216], [-13.557, 10.111, 19.394], [-14.964, 7.911, 19.355], [-7.469, 11.072, 21.329], [-8.257, 5.429, 21.329], [-9.832, 3.313, 21.329], [-9.044, 8.956, 21.329], [-10.62, 6.84, 21.329], [-12.196, 4.724, 21.329], [-13.772, 2.608, 21.329], [-11.408, 10.367, 21.329], [-12.984, 8.251, 21.329], [-14.56, 6.134, 21.329], [-5.893, 4.019, 21.329], [-15.348, 9.661, 21.329], [-6.681, 7.545, 21.329], [-5.499, 2.255, 23.247], [-6.287, 5.782, 23.247], [-7.863, 3.666, 23.247], [-7.075, 9.309, 23.247], [-8.651, 7.193, 23.247], [-10.226, 5.076, 23.247], [-11.802, 2.96, 23.247], [-9.438, 10.719, 23.247], [-11.014, 8.603, 23.247], [-12.59, 6.487, 23.247], [-14.166, 4.371, 23.247], [-13.378, 10.014, 23.247], [-14.954, 7.898, 23.247]]}, "run_times": ["search of a film's placings with PET-MAD (148 atoms): 177 s on 16 vCPUs (AMD EPYC).", "r²SCAN+rVV10 relaxation of a slab, 5 runs (52 to 148 atoms): 58 to 1,672 s each on 16 vCPUs (AMD EPYC, Intel Xeon).", "r²SCAN+rVV10 levels of a slab (148 atoms): 117 s on 16 vCPUs (AMD EPYC)."]}